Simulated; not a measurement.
{"formula": "Ru2Ge", "space_group": "Pnma", "property": "electric field gradients and quadrupole couplings", "method": {"name": "r²SCAN", "program": "dft", "known_error": "In our tests on 74 crystals, 83 quadrupole couplings of various elements lay typically 10% from the measured ones, and within 25% four times in five, though small ones can be far off."}, "notes": ["The gradients are for atoms at rest. Vzz is the tensor's principal value of largest size. A coupling is the size of eQVzz/h, for the isotope's tabulated quadrupole moment Q (Stone, IAEA, INDC(NDS)-0833, 2021). A site's number counts its element's sites in the structure's order."], "caution": "Some of these results are doubtful; see the notes after them.", "values": {"sites": {"Ru1": {"Vzz_1e21_V_per_m2": -4.1, "asymmetry": 0.65, "isotope": "101Ru", "quadrupole_coupling_size_MHz": 45.6, "highest_NQR_line_MHz": 12.8}, "Ru2": {"Vzz_1e21_V_per_m2": -4.58, "asymmetry": 0.45, "isotope": "101Ru", "quadrupole_coupling_size_MHz": 51.0, "highest_NQR_line_MHz": 14.7}, "Ge": {"Vzz_1e21_V_per_m2": 6.76, "asymmetry": 0.12, "Vzz_axis": "at 88° to its shortest bond (to Ru)", "isotope": "73Ge", "quadrupole_coupling_size_MHz": 32.0, "highest_NQR_line_MHz": 5.33}}}, "structure": {"cell": {"a": 5.351, "b": 4.102, "c": 7.515}, "sites": [["Ru", "4c", 0.0133, 0.25, 0.2159], ["Ru", "4c", 0.1658, 0.25, 0.5645], ["Ge", "4c", 0.198, 0.25, 0.9021]], "relaxed_in": "r²SCAN", "starting_structure": "a calculated one from the Alexandria database"}, "ground_state": {"method": "r²SCAN", "program": "dft", "energy_above_hull_meV_per_atom": 98, "magnetic_order": "none"}, "notes_on_the_results": {"notes": ["Among the atoms of Ge, Vzz lies along 2 different directions.", "By Löwdin's projections, Ge's p orbital along the axis of Vzz holds 0.89 electrons, and the two across it 0.96 each on average. These counts move charge from anions to cations, so they compare only between sites with like neighbours, and to about 0.03 electron. In our tests an imbalance of under 0.2 electron followed the gradient poorly.", "At Ru1 and Ru2, a coarser mesh of k-points may change the gradient by up to a quarter, or by 0.04 × 10²¹ V/m² where it is small."]}, "run_times": {"this_property": ["r²SCAN single point with electric field gradients (12 atoms, 1,056 k-points): 17 s on 16 vCPUs (AMD EPYC).", "r²SCAN single point with electric field gradients (12 atoms, 540 k-points): 15 s on 4 vCPUs (AMD EPYC).", "r²SCAN single point (12 atoms, 540 k-points): 25 s on 4 vCPUs (AMD EPYC).", "Together these used 7.2 vCPU-minutes."]}}